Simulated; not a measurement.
{"series": "Ions by the loss of NCMe from Zr(NCMe)X4, in the gas", "what_changes": "the ligand X", "about": "These values are gathered from the members' own records, and the series may have further members that aren't given here. A pair of members is compared in the methods that have both. The methods disagree on it if two put it in opposite orders, each by more than any stated margin, and it's otherwise too close to tell if one is within that margin. Signs are counted likewise. A percentage is null where the mean size is within the margin. Agreement between methods doesn't show that they're right.", "quantities": [{"quantity": "the threshold at 0 K of dissociative ionisation, in eV", "methods_and_checks": ["A threshold is the least energy that an electron has to bring for the parts at rest, with no barrier or resonance calculated, and a negative one means that the step gives out energy. Single points in PySCF, in a triple-zeta basis with diffuse functions (quadruple zeta for CCSD(T)), on ωB97X-D3(BJ) structures, with a shared spin–orbit shift and, unless the value is vertical, zero-point energy. A member may never have been made. Each ion has the lowest form that any start reached. Other isomers weren't searched for, and may lie lower. The check that follows covers only the members that are marked as within it. On 16 measured thresholds of dissociative ionisation (of halomethanes, three hydrides and three carbonyls), ωB97M-V is off by a mean of 0.25 eV (2.1%), which passes the limit of 3% that was set beforehand, as do its trends."], "members": [{"member": "e⁻ + ZrF4(NCMe) → ZrF4⁺ + MeCN + 2 e⁻ (X = F)", "ωB97M-V": 14.57, "PBE0-D3(BJ)": 14.37, "r²SCAN-D4": 14.21, "B2GP-PLYP-D3(BJ)": 14.84, "CCSD(T)": 14.9}, {"member": "e⁻ + ZrCl4(NCMe) → ZrCl4⁺ + MeCN + 2 e⁻ (X = Cl)", "ωB97M-V": 12.02, "PBE0-D3(BJ)": 11.82, "r²SCAN-D4": 11.78, "B2GP-PLYP-D3(BJ)": 12.07, "CCSD(T)": 12.12}, {"member": "e⁻ + Zr(OMe)4(NCMe) → Zr(OMe)4⁺ + MeCN + 2 e⁻ (X = OMe, methoxo)", "ωB97M-V": 9.28, "PBE0-D3(BJ)": 9.09, "r²SCAN-D4": 8.97, "B2GP-PLYP-D3(BJ)": 9.33}], "agreement": {"margin": 0.05, "all methods": {"on_each_member's_sign": {"agree": 3, "disagree": 0}, "on_each_pair's_order": {"agree": 3, "disagree": 0}}, "PBE0-D3(BJ) against ωB97M-V": {"on_each_member's_sign": {"agree": 3, "disagree": 0}, "on_each_pair's_order": {"agree": 3, "disagree": 0}, "mean_difference": -0.197, "mean_absolute_difference_as_percent_of_the_mean_size": 1.6, "mean_absolute_difference_in_changes_between_members_as_percent_of_their_mean_size": 0.2}, "r²SCAN-D4 against ωB97M-V": {"on_each_member's_sign": {"agree": 3, "disagree": 0}, "on_each_pair's_order": {"agree": 3, "disagree": 0}, "mean_difference": -0.303, "mean_absolute_difference_as_percent_of_the_mean_size": 2.5, "mean_absolute_difference_in_changes_between_members_as_percent_of_their_mean_size": 2.3}, "B2GP-PLYP-D3(BJ) against ωB97M-V": {"on_each_member's_sign": {"agree": 3, "disagree": 0}, "on_each_pair's_order": {"agree": 3, "disagree": 0}, "mean_difference": 0.123, "mean_absolute_difference_as_percent_of_the_mean_size": 1.0, "mean_absolute_difference_in_changes_between_members_as_percent_of_their_mean_size": 4.2}, "CCSD(T) against ωB97M-V": {"on_each_member's_sign": {"agree": 2, "disagree": 0}, "on_each_pair's_order": {"agree": 1, "disagree": 0}, "mean_difference": 0.215, "mean_absolute_difference_as_percent_of_the_mean_size": 1.6, "mean_absolute_difference_in_changes_between_members_as_percent_of_their_mean_size": 9.0}}}, {"quantity": "the threshold at 0 K of dissociative attachment, with the electron on what remains, in eV", "methods_and_checks": ["A threshold is the least energy that an electron has to bring for the parts at rest, with no barrier or resonance calculated, and a negative one means that the step gives out energy. Single points in PySCF, in a triple-zeta basis with diffuse functions (quadruple zeta for CCSD(T)), on ωB97X-D3(BJ) structures, with a shared spin–orbit shift and, unless the value is vertical, zero-point energy. A member may never have been made. Each ion has the lowest form that any start reached. Other isomers weren't searched for, and may lie lower. Thresholds of attachment aren't checked against measurements."], "members": [{"member": "e⁻ + ZrF4(NCMe) → ZrF4⁻ + MeCN (X = F)", "ωB97M-V": 0.21, "PBE0-D3(BJ)": 0.17, "r²SCAN-D4": 0.18, "B2GP-PLYP-D3(BJ)": 0.26, "CCSD(T)": 0.22}, {"member": "e⁻ + ZrCl4(NCMe) → ZrCl4⁻ + MeCN (X = Cl)", "ωB97M-V": -0.97, "PBE0-D3(BJ)": -0.87, "r²SCAN-D4": -0.81, "B2GP-PLYP-D3(BJ)": -0.75, "CCSD(T)": -0.85}, {"member": "e⁻ + Zr(OMe)4(NCMe) → Zr(OMe)4⁻ + MeCN (X = OMe, methoxo)", "ωB97M-V": 0.82, "PBE0-D3(BJ)": 0.76, "r²SCAN-D4": 0.66, "B2GP-PLYP-D3(BJ)": 0.92}], "agreement": {"margin": 0.05, "all methods": {"on_each_member's_sign": {"agree": 3, "disagree": 0}, "on_each_pair's_order": {"agree": 3, "disagree": 0}}, "PBE0-D3(BJ) against ωB97M-V": {"on_each_member's_sign": {"agree": 3, "disagree": 0}, "on_each_pair's_order": {"agree": 3, "disagree": 0}, "mean_difference": 0.0, "mean_absolute_difference_as_percent_of_the_mean_size": 10.0, "mean_absolute_difference_in_changes_between_members_as_percent_of_their_mean_size": 8.9}, "r²SCAN-D4 against ωB97M-V": {"on_each_member's_sign": {"agree": 3, "disagree": 0}, "on_each_pair's_order": {"agree": 3, "disagree": 0}, "mean_difference": -0.01, "mean_absolute_difference_as_percent_of_the_mean_size": 17.5, "mean_absolute_difference_in_changes_between_members_as_percent_of_their_mean_size": 17.9}, "B2GP-PLYP-D3(BJ) against ωB97M-V": {"on_each_member's_sign": {"agree": 3, "disagree": 0}, "on_each_pair's_order": {"agree": 3, "disagree": 0}, "mean_difference": 0.123, "mean_absolute_difference_as_percent_of_the_mean_size": 18.5, "mean_absolute_difference_in_changes_between_members_as_percent_of_their_mean_size": 9.5}, "CCSD(T) against ωB97M-V": {"on_each_member's_sign": {"agree": 2, "disagree": 0}, "on_each_pair's_order": {"agree": 1, "disagree": 0}, "mean_difference": 0.065, "mean_absolute_difference_as_percent_of_the_mean_size": 11.0, "mean_absolute_difference_in_changes_between_members_as_percent_of_their_mean_size": 9.3}}}]}